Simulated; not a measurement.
{"material": "V₂Ga₅ on InGaAs₂(001)", "family": "metallic compounds on III–V and II–VI semiconductors", "design": {"semiconductor": "InGaAs2", "face": "(001)", "contact": "V2Ga5"}, "name": "V₂Ga₅ on InGaAs₂(001)", "semiconductor": "InGaAs2", "semiconductor_face": "(001)", "contact": "V2Ga5", "contact_structure": "relaxed from COD 9008112", "contact_space_group": "P4/mbm", "spin": "none, so any magnetic order is left out", "terminating_element": null, "segregated_element": null, "method": "Periodic cells of alternating semiconductor and contact, each with two interfaces and its own orientation of the contact, which takes the strain. The learned potential PET-MAD chose each cell's endings and arrangement. Our DFT code then relaxed all but the semiconductor's middle in r²SCAN (PAW, 480 eV). A barrier joins r²SCAN's Fermi level to the bulk's HSE06 band edges through the electrostatic potential in that middle, with spin–orbit coupling in the valence edge. It and the interface energy are means of the cell's two interfaces. The interface energy is against the bulk semiconductor and the strained contact, whose strain energy is the learned potential's, at the chemical potentials given, which are in the middle of any range that is left free, and against the pure element for any added atoms. That with no reservoir has each cell at the potentials that favour it least, of those that the two crystals allow with the difference between the two mixed elements held as given. A relaxation has settled once its forces are under 0.12 eV/Å and the next step promises under 0.03 eV, or once they are under 0.35 eV/Å and two steps have gained under 0.03 eV.", "check_against_measurements": {"summary": "This method failed its comparison with measurements on such contacts. Against 47 published barriers of cleanly laid contacts on III–V crystals, nearly all pure metals and two on an antimony-covered face, it was 0.30 eV off (root mean square), and 0.19 eV too low on average. The difference between two contacts on one crystal was 0.22 eV off, which is worse than the 0.17 eV of predicting none, though the difference between two semiconductors under one metal did beat that. These compounds, the ordered alloys and interface energies are unchecked. So these values are this method's, and aren't known to be a real contact's.", "properties": {}}, "notes": ["arsenic's chemical potential is against its layers as r²SCAN relaxed them, which lie much further apart than in grey arsenic", "every interface is clean and at 0 K; the search lets the outer 3 to 4 Å of each crystal mix, which for a reactive metal can take up most or all of the contact, as that may be only 11 Å thick", "the search is short and can miss the lowest arrangement, and the barriers have no image lowering or band bending", "the k-mesh is shifted to leave out the zone's centre, so states at a band's very edge aren't sampled; a negative barrier means that the Fermi level lies in the band, and its size is rough", "VASP supplied the band edges' small steps from the k-mesh to the true extrema, and the spin–orbit shift", "the two mixed elements' chemical potentials differ as the energies of formation of InAs and GaAs do, or as nearly as the contact allows", "InGaAs₂ is an ordered crystal, which stands for the alloy with equal parts"], "caution": "Some of these results are doubtful; see the notes after them.", "electron_barrier_eV": -0.03, "hole_barrier_eV": 0.54, "hse06_band_gap_eV": 0.52, "interface_energy_J_per_m2": 0.94, "interface_energy_with_no_reservoir_J_per_m2": 1.0, "values_are": "means over the cells", "cells_without_a_result": 0, "barrier_standard_error_eV": 0.1, "barrier_standard_error_is": "from the 0.14 eV by which such a contact's cells usually scatter", "chemical_potentials_against_the_elements_eV": {"In": -0.12, "Ga": -0.25, "As": -0.6, "V": -0.31}, "cells": [{"contact_face": "(110)", "contact_strains_percent": [4.3, -1.1], "area_angstrom2": 103.5, "formula": "As55Ga83In30V24", "electron_barrier_eV": 0.03, "hole_barrier_eV": 0.49, "interface_energy_J_per_m2": 0.96, "k_mesh": [4, 2, 1], "largest_force_eV_per_angstrom": 0.056, "relaxation_settled": true, "thickest_mixed_layer_angstrom": 0.0, "contact_atoms": 83, "contact_atoms_over_3.6_angstrom_from_the_semiconductors": 57, "structure_from_the_learned_potential": {"lattice_angstrom": [[8.308, 0.0, 0.0], [0.0, 12.462, 0.0], [4.143, -6.229, 40.129]], "species": ["Ga", "Ga", "Ga", "Ga", "V", "Ga", "V", "Ga", "V", "Ga", "Ga", "Ga", "Ga", "Ga", "Ga", "V", "V", "V", "V", "V", "V", "Ga", "Ga", "Ga", "Ga", "Ga", "As", "As", "As", "As", "As", "As", "As", "In", "In", "In", "In", "In", "In", "As", "As", "As", "As", "As", "As", "Ga", "Ga", "Ga", "Ga", "Ga", "Ga", "As", "As", "As", "As", "As", "As", "In", "In", "In", "In", "In", "In", "As", "As", "As", "As", "As", "As", "Ga", "Ga", "Ga", "Ga", "Ga", "Ga", "As", "As", "As", "As", "As", "As", "In", "In", "In", "In", "In", "In", "As", "As", "As", "As", "As", "As", "Ga", "Ga", "Ga", "Ga", "Ga", "Ga", "As", "As", "As", "As", "As", "As", "In", "In", "In", "In", "In", "In", "As", "As", "As", "As", "As", "As", "Ga", "Ga", "Ga", "Ga", "Ga", "Ga", "As", "As", "As", "As", "As", "As", "In", "In", "In", "In", "In", "In", "Ga", "Ga", "Ga", "Ga", "Ga", "Ga", "Ga", "Ga", "Ga", "Ga", "Ga", "Ga", "V", "V", "V", "V", "V", "V", "Ga", "Ga", "Ga", "Ga", "Ga", "Ga", "Ga", "Ga", "Ga", "Ga", "Ga", "Ga", "Ga", "Ga", "Ga", "Ga", "Ga", "Ga", "V", "V", "V", "V", "V", "V", "Ga", "Ga", "Ga", "Ga", "Ga", "Ga", "Ga", "Ga", "Ga", "Ga", "Ga", "Ga", "V", "V", "V"], "cartesian_positions_angstrom": [[1.343, 11.763, -16.138], [6.963, 11.763, -16.139], [1.351, 8.849, -16.128], [6.963, 8.847, -16.128], [2.82, 4.061, -16.007], [4.154, 11.672, -16.118], [5.489, 4.061, -16.006], [4.16, 8.914, -16.117], [8.308, 4.07, -15.95], [4.161, 1.925, -15.197], [1.398, 2.025, -14.986], [6.923, 2.026, -14.986], [1.402, 6.106, -14.973], [6.912, 6.102, -14.969], [4.157, 6.105, -14.949], [2.771, 8.116, -14.085], [5.547, 8.113, -14.082], [5.554, 12.45, -14.073], [2.758, 12.45, -14.072], [8.308, 0.04, -13.961], [8.307, 8.104, -13.944], [6.957, 10.292, -13.879], [1.356, 10.292, -13.878], [4.16, 10.264, -13.693], [8.317, 4.123, -13.403], [4.166, 3.887, -13.263], [4.154, 1.354, -12.612], [2.033, 4.187, -11.939], [6.291, 4.187, -11.937], [1.758, 8.225, -11.934], [6.552, 8.226, -11.93], [1.537, 0.028, -11.884], [6.77, 0.028, -11.883], [1.956, 10.349, -10.29], [6.355, 10.348, -10.287], [2.026, 2.137, -10.262], [6.291, 2.138, -10.26], [2.023, 6.186, -10.244], [6.284, 6.185, -10.242], [4.156, 10.399, -8.808], [4.154, 6.247, -8.714], [4.158, 2.081, -8.71], [8.309, 6.222, -8.592], [0.005, 2.101, -8.59], [8.311, 10.377, -8.557], [0.004, 0.018, -7.248], [8.313, 4.154, -7.233], [8.311, 8.301, -7.235], [4.158, 12.46, -7.347], [4.158, 4.155, -7.315], [4.157, 8.334, -7.352], [6.212, -0.004, -5.93], [6.217, 4.156, -5.917], [6.207, 8.31, -5.929], [2.105, 12.458, -5.93], [2.1, 4.156, -5.917], [2.108, 8.31, -5.929], [6.231, 10.385, -4.323], [6.231, 2.077, -4.323], [6.231, 6.231, -4.323], [2.077, 10.385, -4.323], [2.077, 2.077, -4.323], [2.077, 6.231, -4.323], [0.0, 10.385, -2.726], [8.308, 2.077, -2.726], [8.308, 6.231, -2.726], [4.154, 10.385, -2.726], [4.154, 2.077, -2.726], [4.154, 6.231, -2.726], [0.0, 0.0, -1.363], [8.308, 4.154, -1.363], [8.308, 8.308, -1.363], [4.154, 12.462, -1.363], [4.154, 4.154, -1.363], [4.154, 8.308, -1.363], [6.231, 0.0, 0.0], [6.231, 4.154, 0.0], [6.231, 8.308, 0.0], [2.077, 12.462, 0.0], [2.077, 4.154, 0.0], [2.077, 8.308, 0.0], [6.231, 10.385, 1.597], [6.231, 2.077, 1.597], [6.231, 6.231, 1.597], [2.077, 10.385, 1.597], [2.077, 2.077, 1.597], [2.077, 6.231, 1.597], [0.0, 10.385, 3.195], [8.308, 2.077, 3.195], [8.308, 6.231, 3.195], [4.154, 10.385, 3.195], [4.154, 2.077, 3.195], [4.154, 6.231, 3.195], [0.0, 0.0, 4.557], [8.308, 4.154, 4.557], [8.308, 8.308, 4.557], [4.154, 12.462, 4.557], [4.154, 4.154, 4.557], [4.154, 8.308, 4.557], [6.226, -0.001, 5.931], [6.229, 4.146, 5.925], [6.226, 8.3, 5.931], [2.083, 12.461, 5.931], [2.08, 4.146, 5.925], [2.083, 8.299, 5.931], [6.206, 10.381, 7.516], [2.094, 10.38, 7.516], [2.076, 6.217, 7.521], [6.225, 6.218, 7.52], [2.076, 2.078, 7.526], [6.224, 2.077, 7.526], [8.305, 10.374, 9.087], [8.305, 6.211, 9.117], [8.304, 2.072, 9.124], [4.152, 6.192, 9.14], [4.151, 2.097, 9.148], [4.15, 10.379, 9.162], [8.306, 8.307, 10.435], [8.306, 12.436, 10.444], [4.15, 8.262, 10.487], [4.151, 0.027, 10.5], [-0.003, 4.143, 10.49], [4.154, 4.148, 10.565], [6.247, 8.272, 11.841], [2.055, 8.274, 11.843], [6.249, 12.448, 11.856], [2.053, -0.011, 11.857], [2.043, 4.135, 11.921], [6.263, 4.136, 11.927], [1.946, 10.356, 13.46], [6.34, 10.352, 13.46], [1.604, 2.04, 13.496], [6.686, 2.035, 13.498], [1.61, 6.225, 13.5], [6.683, 6.23, 13.508], [5.461, 8.173, 15.368], [2.81, 8.174, 15.372], [5.463, 0.02, 15.395], [2.806, 0.019, 15.401], [8.294, 8.204, 15.424], [8.291, 12.428, 15.442], [5.493, 2.61, 15.946], [2.784, 2.607, 15.947], [8.293, 2.523, 15.961], [2.783, 5.562, 15.948], [5.493, 5.563, 15.949], [8.291, 5.643, 15.984], [4.137, 10.323, 16.095], [1.392, 10.322, 16.124], [6.884, 10.324, 16.126], [4.138, 4.083, 17.673], [6.933, 4.085, 17.688], [1.34, 4.084, 17.688], [5.527, 8.926, 17.932], [2.772, 8.928, 17.934], [5.517, 11.699, 17.944], [2.762, 11.698, 17.945], [8.304, 8.933, 17.947], [8.294, 11.699, 17.953], [5.54, 6.319, 18.54], [2.747, 6.32, 18.538], [8.298, 6.315, 18.592], [5.546, 1.848, 18.54], [2.751, 1.848, 18.541], [8.302, 1.854, 18.593], [5.523, 10.313, 20.177], [2.762, 10.313, 20.178], [8.296, 10.324, 20.146], [5.529, 4.085, 19.941], [2.754, 4.086, 19.94], [8.295, 4.085, 19.964], [4.138, 0.078, 20.108], [1.371, 0.081, 20.111], [6.905, 0.081, 20.111], [4.14, 8.085, 20.1], [1.371, 8.086, 20.099], [6.907, 8.086, 20.099], [5.525, 1.893, 21.425], [2.759, 1.893, 21.424], [8.296, 1.896, 21.439], [5.531, 6.274, 21.43], [2.759, 6.274, 21.43], [8.3, 6.268, 21.443], [5.528, 8.864, 22.377], [2.766, 8.863, 22.376], [8.3, 8.893, 22.31], [5.537, 11.76, 22.388], [2.764, 11.76, 22.388], [8.305, 11.761, 22.378], [4.138, 4.075, 22.204], [1.377, 4.08, 22.207], [6.9, 4.08, 22.207]]}, "structure_relaxed_in_r2scan": {"lattice_angstrom": [[8.308, 0.0, 0.0], [0.0, 12.462, 0.0], [4.14, -6.191, 40.149]], "species": ["Ga", "Ga", "Ga", "Ga", "V", "Ga", "V", "Ga", "V", "Ga", "Ga", "Ga", "Ga", "Ga", "Ga", "V", "V", "V", "V", "V", "V", "Ga", "Ga", "Ga", "Ga", "Ga", "As", "As", "As", "As", "As", "As", "As", "In", "In", "In", "In", "In", "In", "As", "As", "As", "As", "As", "As", "Ga", "Ga", "Ga", "Ga", "Ga", "Ga", "As", "As", "As", "As", "As", "As", "In", "In", "In", "In", "In", "In", "As", "As", "As", "As", "As", "As", "Ga", "Ga", "Ga", "Ga", "Ga", "Ga", "As", "As", "As", "As", "As", "As", "In", "In", "In", "In", "In", "In", "As", "As", "As", "As", "As", "As", "Ga", "Ga", "Ga", "Ga", "Ga", "Ga", "As", "As", "As", "As", "As", "As", "In", "In", "In", "In", "In", "In", "As", "As", "As", "As", "As", "As", "Ga", "Ga", "Ga", "Ga", "Ga", "Ga", "As", "As", "As", "As", "As", "As", "In", "In", "In", "In", "In", "In", "Ga", "Ga", "Ga", "Ga", "Ga", "Ga", "Ga", "Ga", "Ga", "Ga", "Ga", "Ga", "V", "V", "V", "V", "V", "V", "Ga", "Ga", "Ga", "Ga", "Ga", "Ga", "Ga", "Ga", "Ga", "Ga", "Ga", "Ga", "Ga", "Ga", "Ga", "Ga", "Ga", "Ga", "V", "V", "V", "V", "V", "V", "Ga", "Ga", "Ga", "Ga", "Ga", "Ga", "Ga", "Ga", "Ga", "Ga", "Ga", "Ga", "V", "V", "V"], "cartesian_positions_angstrom": [[1.357, 11.707, -16.162], [6.954, 11.707, -16.162], [1.353, 8.802, -16.154], [6.958, 8.802, -16.154], [2.814, 4.02, -16.053], [4.156, 11.638, -16.112], [5.498, 4.02, -16.053], [4.156, 8.847, -16.14], [8.31, 4.031, -15.996], [4.156, 1.877, -15.205], [1.407, 1.995, -15.053], [6.905, 1.995, -15.053], [1.408, 6.089, -15.063], [6.904, 6.089, -15.063], [4.156, 6.109, -15.026], [2.766, 8.071, -14.064], [5.545, 8.071, -14.064], [5.598, 12.431, -14.051], [2.713, 12.431, -14.051], [8.31, 0.034, -14.009], [8.31, 8.041, -13.954], [6.969, 10.26, -13.875], [1.342, 10.26, -13.875], [4.156, 10.232, -13.703], [8.31, 4.091, -13.466], [4.156, 3.89, -13.336], [4.155, 1.303, -12.583], [2.031, 4.189, -11.979], [6.28, 4.189, -11.979], [1.742, 8.23, -11.91], [6.57, 8.231, -11.911], [1.507, 0.025, -11.87], [6.803, 0.026, -11.87], [1.957, 10.348, -10.3], [6.353, 10.348, -10.3], [2.037, 2.151, -10.284], [6.273, 2.152, -10.284], [2.03, 6.171, -10.252], [6.28, 6.171, -10.252], [4.155, 10.404, -8.806], [4.155, 6.244, -8.704], [4.155, 2.088, -8.698], [8.309, 6.213, -8.594], [0.001, 2.11, -8.613], [8.309, 10.375, -8.561], [0.001, 0.021, -7.262], [8.309, 4.15, -7.236], [8.309, 8.298, -7.238], [4.155, 12.464, -7.347], [4.155, 4.151, -7.311], [4.155, 8.34, -7.358], [6.213, -0.0, -5.933], [6.215, 4.158, -5.914], [6.205, 8.31, -5.929], [2.097, 12.462, -5.933], [2.094, 4.158, -5.914], [2.104, 8.31, -5.929], [6.231, 10.385, -4.323], [6.231, 2.077, -4.323], [6.231, 6.231, -4.323], [2.077, 10.385, -4.323], [2.077, 2.077, -4.323], [2.077, 6.231, -4.323], [0.0, 10.385, -2.726], [8.308, 2.077, -2.726], [8.308, 6.231, -2.726], [4.154, 10.385, -2.726], [4.154, 2.077, -2.726], [4.154, 6.231, -2.726], [0.0, 0.0, -1.363], [8.308, 4.154, -1.363], [8.308, 8.308, -1.363], [4.154, 12.462, -1.363], [4.154, 4.154, -1.363], [4.154, 8.308, -1.363], [6.231, 0.0, 0.0], [6.231, 4.154, 0.0], [6.231, 8.308, 0.0], [2.077, 12.462, 0.0], [2.077, 4.154, 0.0], [2.077, 8.308, 0.0], [6.231, 10.385, 1.597], [6.231, 2.077, 1.597], [6.231, 6.231, 1.597], [2.077, 10.385, 1.597], [2.077, 2.077, 1.597], [2.077, 6.231, 1.597], [0.0, 10.385, 3.195], [8.308, 2.077, 3.195], [8.308, 6.231, 3.195], [4.154, 10.385, 3.195], [4.154, 2.077, 3.195], [4.154, 6.231, 3.195], [0.0, 0.0, 4.557], [8.308, 4.154, 4.557], [8.308, 8.308, 4.557], [4.154, 12.462, 4.557], [4.154, 4.154, 4.557], [4.154, 8.308, 4.557], [6.225, -0.016, 5.926], [6.235, 4.15, 5.922], [6.225, 8.324, 5.925], [2.082, 12.446, 5.926], [2.073, 4.15, 5.922], [2.082, 8.324, 5.925], [6.19, 10.384, 7.561], [2.113, 10.384, 7.561], [2.064, 6.239, 7.507], [6.241, 6.239, 7.508], [2.063, 2.064, 7.515], [6.241, 2.064, 7.515], [8.306, 10.382, 9.113], [8.306, 6.272, 9.115], [8.306, 2.026, 9.125], [4.152, 6.221, 9.087], [4.152, 2.082, 9.097], [4.152, 10.384, 9.234], [8.304, 8.351, 10.517], [8.304, 12.406, 10.529], [4.151, 8.22, 10.538], [4.15, 0.081, 10.55], [-0.002, 4.153, 10.398], [4.152, 4.155, 10.444], [6.239, 8.296, 11.913], [2.062, 8.296, 11.912], [6.238, 12.454, 11.927], [2.062, -0.009, 11.926], [2.059, 4.152, 11.781], [6.245, 4.153, 11.782], [2.582, 10.364, 13.522], [5.719, 10.365, 13.524], [1.629, 2.146, 13.45], [6.667, 2.146, 13.452], [1.622, 6.152, 13.458], [6.675, 6.152, 13.461], [5.519, 8.114, 15.553], [2.765, 8.115, 15.55], [5.528, 0.074, 15.582], [2.755, 0.073, 15.58], [8.297, 8.228, 15.491], [8.296, 12.393, 15.476], [5.494, 2.612, 15.912], [2.792, 2.611, 15.913], [8.297, 2.484, 15.931], [2.784, 5.571, 15.933], [5.5, 5.57, 15.931], [8.297, 5.688, 15.975], [4.144, 10.324, 15.923], [1.372, 10.316, 16.14], [6.913, 10.316, 16.141], [4.142, 4.082, 17.646], [6.94, 4.078, 17.667], [1.344, 4.078, 17.666], [5.509, 8.934, 17.973], [2.777, 8.933, 17.971], [5.505, 11.678, 17.98], [2.78, 11.678, 17.978], [8.297, 8.941, 17.981], [8.297, 11.685, 17.976], [5.532, 6.334, 18.499], [2.753, 6.334, 18.501], [8.296, 6.312, 18.6], [5.532, 1.828, 18.482], [2.753, 1.828, 18.483], [8.296, 1.852, 18.59], [5.532, 10.313, 20.207], [2.752, 10.313, 20.206], [8.296, 10.324, 20.193], [5.531, 4.076, 19.926], [2.753, 4.076, 19.925], [8.296, 4.077, 19.961], [4.142, 0.074, 20.112], [1.368, 0.095, 20.103], [6.917, 0.095, 20.103], [4.142, 8.087, 20.112], [1.365, 8.07, 20.114], [6.92, 8.07, 20.114], [5.525, 1.89, 21.426], [2.759, 1.89, 21.426], [8.296, 1.901, 21.451], [5.522, 6.263, 21.416], [2.762, 6.262, 21.416], [8.296, 6.256, 21.455], [5.516, 8.843, 22.371], [2.767, 8.843, 22.37], [8.296, 8.862, 22.328], [5.521, 11.778, 22.382], [2.763, 11.778, 22.382], [8.296, 11.795, 22.388], [4.142, 4.075, 22.186], [1.383, 4.082, 22.203], [6.9, 4.082, 22.204]]}}, {"contact_face": "(100)", "contact_strains_percent": [4.3, -6.7], "area_angstrom2": 69.0, "formula": "As35Ga72In16V24", "electron_barrier_eV": -0.08, "hole_barrier_eV": 0.6, "interface_energy_J_per_m2": 0.92, "rough_electron_barriers_at_the_semiconductors_upper_and_lower_faces_from_the_field_in_its_middle_eV": [-0.14, -0.01], "k_mesh": [4, 4, 1], "largest_force_eV_per_angstrom": 0.067, "relaxation_settled": true, "thickest_mixed_layer_angstrom": 0.0, "contact_atoms": 80, "contact_atoms_over_3.6_angstrom_from_the_semiconductors": 61, "structure_from_the_learned_potential": {"lattice_angstrom": [[8.308, 0.0, 0.0], [0.0, 8.308, 0.0], [-2.781, 1.539, 42.505]], "species": ["V", "V", "V", "Ga", "Ga", "Ga", "Ga", "Ga", "Ga", "V", "V", "V", "Ga", "Ga", "As", "As", "As", "As", "As", "In", "In", "In", "In", "As", "As", "As", "As", "Ga", "Ga", "Ga", "Ga", "As", "As", "As", "As", "In", "In", "In", "In", "As", "As", "As", "As", "Ga", "Ga", "Ga", "Ga", "As", "As", "As", "As", "In", "In", "In", "In", "As", "As", "As", "As", "Ga", "Ga", "Ga", "Ga", "As", "As", "As", "As", "In", "In", "In", "In", "As", "As", "As", "As", "Ga", "Ga", "Ga", "Ga", "As", "As", "Ga", "Ga", "Ga", "V", "V", "V", "Ga", "Ga", "Ga", "Ga", "Ga", "Ga", "V", "V", "V", "Ga", "Ga", "Ga", "Ga", "Ga", "Ga", "Ga", "Ga", "Ga", "V", "V", "V", "Ga", "Ga", "Ga", "Ga", "Ga", "Ga", "V", "V", "V", "Ga", "Ga", "Ga", "Ga", "Ga", "Ga", "Ga", "Ga", "Ga", "V", "V", "V", "Ga", "Ga", "Ga", "Ga", "Ga", "Ga", "V", "V", "V", "Ga", "Ga", "Ga", "Ga", "Ga", "Ga", "Ga", "Ga", "Ga"], "cartesian_positions_angstrom": [[8.3, 8.246, -15.623], [2.799, 8.253, -15.625], [5.494, 8.253, -15.625], [4.151, 6.135, -15.129], [1.379, 6.209, -14.9], [6.922, 6.21, -14.9], [6.932, 1.927, -14.562], [1.366, 1.93, -14.563], [4.152, 1.959, -14.522], [5.574, 4.106, -14.291], [2.722, 4.106, -14.289], [8.299, 4.126, -14.126], [8.311, 8.166, -13.151], [4.158, 7.901, -13.064], [4.157, 5.259, -12.623], [6.768, 4.165, -12.043], [1.547, 4.163, -12.045], [2.05, 8.298, -11.768], [6.262, 8.3, -11.766], [2.02, 2.161, -10.287], [6.289, 2.162, -10.288], [6.302, 6.166, -10.239], [2.014, 6.164, -10.24], [4.155, 2.149, -8.741], [4.158, 6.195, -8.705], [8.309, 2.086, -8.618], [8.312, 6.209, -8.575], [0.004, 0.002, -7.257], [8.312, 4.143, -7.237], [4.158, 0.011, -7.369], [4.157, 4.168, -7.29], [6.211, 8.313, -5.939], [6.223, 4.15, -5.91], [2.105, 0.005, -5.939], [2.092, 4.15, -5.91], [6.231, 6.231, -4.323], [6.231, 2.077, -4.323], [2.077, 6.231, -4.323], [2.077, 2.077, -4.323], [0.0, 6.231, -2.726], [8.308, 2.077, -2.726], [4.154, 6.231, -2.726], [4.154, 2.077, -2.726], [0.0, 0.0, -1.363], [8.308, 4.154, -1.363], [4.154, 0.0, -1.363], [4.154, 4.154, -1.363], [6.231, 8.308, 0.0], [6.231, 4.154, 0.0], [2.077, 0.0, 0.0], [2.077, 4.154, 0.0], [6.231, 6.231, 1.597], [6.231, 2.077, 1.597], [2.077, 6.231, 1.597], [2.077, 2.077, 1.597], [0.0, 6.231, 3.195], [8.308, 2.077, 3.195], [4.154, 6.231, 3.195], [4.154, 2.077, 3.195], [0.0, 0.0, 4.557], [8.308, 4.154, 4.557], [4.154, 0.0, 4.557], [4.154, 4.154, 4.557], [6.218, 8.33, 5.92], [6.2, 4.123, 5.939], [2.091, 0.02, 5.925], [2.108, 4.118, 5.94], [6.116, 6.237, 7.465], [2.184, 6.23, 7.469], [6.184, 2.059, 7.579], [2.12, 2.059, 7.587], [8.301, 6.052, 8.855], [8.302, 2.028, 9.163], [4.152, 6.527, 9.224], [4.157, 2.084, 9.333], [8.294, 8.1, 10.178], [4.18, 4.345, 10.241], [8.283, 4.147, 10.433], [4.146, 0.254, 11.198], [6.569, 7.431, 11.784], [1.709, 7.433, 11.782], [6.672, 4.756, 12.245], [1.564, 4.76, 12.256], [4.117, 4.602, 12.622], [8.286, 0.25, 13.498], [5.474, 0.284, 13.581], [2.795, 0.285, 13.581], [6.918, 2.43, 13.686], [1.348, 2.427, 13.691], [4.138, 2.4, 13.838], [4.136, 6.575, 14.33], [6.917, 6.55, 14.342], [1.353, 6.553, 14.348], [2.72, 4.453, 14.779], [8.283, 4.455, 14.775], [5.538, 4.455, 14.779], [4.135, 0.464, 15.876], [1.356, 0.465, 15.813], [6.913, 0.466, 15.813], [4.135, 3.001, 16.392], [1.356, 2.964, 16.349], [6.912, 2.964, 16.349], [4.135, 5.53, 16.863], [1.357, 5.488, 16.891], [6.909, 5.487, 16.892], [2.742, 1.508, 17.986], [8.284, 1.502, 17.972], [5.52, 1.508, 17.988], [4.137, 7.674, 18.306], [1.364, 7.67, 18.281], [6.907, 7.67, 18.284], [4.134, 3.532, 18.933], [1.362, 3.528, 18.919], [6.906, 3.527, 18.922], [2.744, 5.665, 19.26], [8.283, 5.661, 19.264], [5.517, 5.663, 19.265], [4.14, 1.351, 20.338], [1.368, 1.347, 20.328], [6.91, 1.347, 20.333], [4.132, 7.135, 20.865], [1.363, 7.14, 20.855], [6.9, 7.136, 20.861], [4.142, 4.619, 21.393], [1.37, 4.622, 21.383], [6.906, 4.617, 21.391], [2.747, 0.299, 22.458], [8.286, 0.3, 22.455], [5.517, 0.299, 22.462], [4.138, 2.438, 22.793], [1.365, 2.446, 22.771], [6.901, 2.438, 22.791], [4.134, 6.599, 23.443], [1.367, 6.595, 23.424], [6.911, 6.599, 23.44], [2.746, 4.464, 23.742], [8.287, 4.464, 23.743], [5.517, 4.474, 23.771], [4.134, 0.432, 24.86], [1.367, 0.484, 24.801], [6.909, 0.432, 24.861], [4.13, 2.986, 25.338], [1.369, 2.995, 25.344], [6.916, 2.986, 25.338], [4.171, 5.534, 25.947], [1.368, 5.49, 25.92], [6.872, 5.535, 25.947]]}, "structure_relaxed_in_r2scan": {"lattice_angstrom": [[8.308, 0.0, 0.0], [0.0, 8.308, 0.0], [-2.791, 1.524, 42.525]], "species": ["V", "V", "V", "Ga", "Ga", "Ga", "Ga", "Ga", "Ga", "V", "V", "V", "Ga", "Ga", "As", "As", "As", "As", "As", "In", "In", "In", "In", "As", "As", "As", "As", "Ga", "Ga", "Ga", "Ga", "As", "As", "As", "As", "In", "In", "In", "In", "As", "As", "As", "As", "Ga", "Ga", "Ga", "Ga", "As", "As", "As", "As", "In", "In", "In", "In", "As", "As", "As", "As", "Ga", "Ga", "Ga", "Ga", "As", "As", "As", "As", "In", "In", "In", "In", "As", "As", "As", "As", "Ga", "Ga", "Ga", "Ga", "As", "As", "Ga", "Ga", "Ga", "V", "V", "V", "Ga", "Ga", "Ga", "Ga", "Ga", "Ga", "V", "V", "V", "Ga", "Ga", "Ga", "Ga", "Ga", "Ga", "Ga", "Ga", "Ga", "V", "V", "V", "Ga", "Ga", "Ga", "Ga", "Ga", "Ga", "V", "V", "V", "Ga", "Ga", "Ga", "Ga", "Ga", "Ga", "Ga", "Ga", "Ga", "V", "V", "V", "Ga", "Ga", "Ga", "Ga", "Ga", "Ga", "V", "V", "V", "Ga", "Ga", "Ga", "Ga", "Ga", "Ga", "Ga", "Ga", "Ga"], "cartesian_positions_angstrom": [[8.307, 8.22, -15.69], [2.811, 8.229, -15.67], [5.494, 8.229, -15.67], [4.153, 6.115, -15.092], [1.389, 6.2, -14.93], [6.916, 6.2, -14.931], [6.944, 1.902, -14.567], [1.361, 1.902, -14.568], [4.152, 1.928, -14.513], [5.613, 4.072, -14.261], [2.692, 4.072, -14.261], [8.306, 4.11, -14.198], [8.307, 8.139, -13.203], [4.153, 7.86, -13.094], [4.153, 5.224, -12.57], [6.819, 4.186, -12.018], [1.486, 4.184, -12.019], [2.05, 8.293, -11.795], [6.257, 8.294, -11.795], [2.027, 2.163, -10.318], [6.28, 2.164, -10.317], [6.299, 6.177, -10.248], [2.009, 6.176, -10.248], [4.154, 2.144, -8.743], [4.154, 6.196, -8.697], [8.308, 2.074, -8.636], [8.309, 6.221, -8.571], [0.0, 0.01, -7.255], [8.308, 4.133, -7.254], [4.154, 0.011, -7.37], [4.154, 4.162, -7.292], [6.207, 8.315, -5.934], [6.223, 4.15, -5.911], [2.102, 0.007, -5.934], [2.085, 4.15, -5.911], [6.231, 6.231, -4.323], [6.231, 2.077, -4.323], [2.077, 6.231, -4.323], [2.077, 2.077, -4.323], [0.0, 6.231, -2.726], [8.308, 2.077, -2.726], [4.154, 6.231, -2.726], [4.154, 2.077, -2.726], [0.0, 0.0, -1.363], [8.308, 4.154, -1.363], [4.154, 0.0, -1.363], [4.154, 4.154, -1.363], [6.231, 8.308, 0.0], [6.231, 4.154, 0.0], [2.077, 0.0, 0.0], [2.077, 4.154, 0.0], [6.231, 6.231, 1.597], [6.231, 2.077, 1.597], [2.077, 6.231, 1.597], [2.077, 2.077, 1.597], [0.0, 6.231, 3.195], [8.308, 2.077, 3.195], [4.154, 6.231, 3.195], [4.154, 2.077, 3.195], [0.0, 0.0, 4.557], [8.308, 4.154, 4.557], [4.154, 0.0, 4.557], [4.154, 4.154, 4.557], [6.222, 8.335, 5.917], [6.197, 4.123, 5.934], [2.086, 0.025, 5.921], [2.11, 4.121, 5.935], [6.122, 6.241, 7.47], [2.176, 6.237, 7.474], [6.175, 2.063, 7.582], [2.128, 2.064, 7.586], [8.301, 6.014, 8.852], [8.303, 2.04, 9.138], [4.15, 6.499, 9.223], [4.153, 2.023, 9.323], [8.292, 8.095, 10.111], [4.162, 4.295, 10.251], [8.285, 4.134, 10.513], [4.14, 0.141, 11.215], [6.636, 7.459, 11.802], [1.638, 7.459, 11.803], [6.715, 4.833, 12.324], [1.536, 4.835, 12.333], [4.123, 4.638, 12.611], [8.287, 0.284, 13.534], [5.47, 0.316, 13.588], [2.798, 0.316, 13.585], [6.917, 2.467, 13.671], [1.348, 2.467, 13.672], [4.134, 2.426, 13.821], [4.131, 6.613, 14.355], [6.91, 6.606, 14.424], [1.354, 6.607, 14.427], [2.725, 4.495, 14.773], [8.285, 4.5, 14.775], [5.538, 4.496, 14.771], [4.134, 0.449, 15.889], [1.346, 0.464, 15.848], [6.917, 0.465, 15.846], [4.133, 2.983, 16.373], [1.356, 2.954, 16.325], [6.905, 2.953, 16.324], [4.13, 5.506, 16.879], [1.353, 5.475, 16.909], [6.908, 5.473, 16.91], [2.741, 1.481, 17.974], [8.286, 1.491, 17.978], [5.522, 1.485, 17.979], [4.133, 7.654, 18.316], [1.356, 7.652, 18.287], [6.906, 7.654, 18.293], [4.133, 3.507, 18.922], [1.36, 3.51, 18.906], [6.901, 3.51, 18.908], [2.747, 5.632, 19.276], [8.284, 5.635, 19.278], [5.517, 5.637, 19.271], [4.133, 1.337, 20.328], [1.364, 1.339, 20.32], [6.897, 1.339, 20.327], [4.134, 7.131, 20.869], [1.364, 7.139, 20.85], [6.894, 7.135, 20.864], [4.129, 4.624, 21.396], [1.362, 4.632, 21.388], [6.902, 4.624, 21.395], [2.74, 0.333, 22.435], [8.291, 0.332, 22.43], [5.515, 0.329, 22.451], [4.127, 2.456, 22.798], [1.361, 2.465, 22.796], [6.903, 2.456, 22.796], [4.123, 6.617, 23.431], [1.361, 6.613, 23.405], [6.907, 6.617, 23.429], [2.737, 4.492, 23.758], [8.294, 4.491, 23.756], [5.515, 4.488, 23.755], [4.12, 0.435, 24.842], [1.361, 0.49, 24.797], [6.912, 0.433, 24.842], [4.125, 3.0, 25.35], [1.361, 3.011, 25.375], [6.906, 2.999, 25.349], [4.156, 5.535, 25.942], [1.362, 5.482, 25.96], [6.875, 5.537, 25.941]]}}], "notes_on_the_results": {"notes": ["at electron barriers under 0.17 eV the Fermi level is inside r²SCAN's own conduction band, whose electrons may hold the barrier up", "the search could add or remove atoms at the chemical potentials given, as if from a reservoir, and the interface energy includes what that gained; had the two crystals been their only source, with pure elements left over or the alloy's proportions shifted, the same cells would give 1.00 J/m², or less if those elements reacted in turn", "along (001) this ordered alloy is a stack of pure planes, and the search tried only three of each face's four endings, so which parent compound's layer meets the contact, and a surplus of up to a plane, may come from that limit or from only a slight preference", "the calculated gap is 0.2 to 0.4 eV narrower than the measured one"]}, "run_times": ["structure search with the learned potential PET-MAD, 4 runs (147 to 217 atoms): 714 to 1,477 s each on 16 vCPUs (AMD EPYC, Intel Xeon).", "r²SCAN relaxation in our DFT code (192 atoms): 637 s on 60 vCPUs (AMD EPYC).", "r²SCAN single point in our DFT code (192 atoms): 556 s on 60 vCPUs (AMD EPYC).", "r²SCAN relaxation in our DFT code (147 atoms): 299 s on 16 vCPUs (AMD EPYC).", "r²SCAN single point in our DFT code (147 atoms): 406 s on 60 vCPUs (Intel Xeon)."]}